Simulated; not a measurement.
{"formula": "VF5", "space_group": "P2_1", "property": "spin–orbit splittings at the band edges", "method": {"name": "r²SCAN with spin–orbit coupling", "program": "dft", "known_error": "In our tests on 11 semiconductors with no atom heavier than tellurium, r²SCAN's split-off energies were typically 5% under the measured ones (in Carrier and Wei, arXiv:cond-mat/0403409), while its gaps are usually too narrow, and its spin splittings have had only one test against measurement (Sakano et al., arXiv:1205.3005)."}, "notes": ["The bands, and so the gap, were made self-consistent with spin–orbit coupling, with no atom moved.", "Coordinates of k are in the reciprocal axes of the conventional cell.", "The remaining notes are on the crystal's structure and ground state.", "The gap of a halide in r²SCAN+rVV10 is typically 25 to 35% too narrow, by our tests."], "caution": "The crystal's structure or ground state is in some doubt; see the notes after the results.", "structure": {"cell": {"a": 5.126, "b": 8.745, "c": 6.893, "beta": 94.69}, "sites": [["V", "2a", 0.1783, 0, 0.0444], ["V", "2a", 0.2779, 0.401, 0.5764], ["F", "2a", 0.2097, 0.8274, 0.9277], ["F", "2a", 0.1643, 0.1348, 0.2272], ["F", "2a", 0.0374, 0.5808, 0.1247], ["F", "2a", 0.0988, 0.4017, 0.8319], ["F", "2a", 0.4579, 0.0754, 0.9663], ["F", "2a", 0.4391, 0.3999, 0.3716], ["F", "2a", 0.4095, 0.8894, 0.2536], ["F", "2a", 0.032, 0.9095, 0.5339], ["F", "2a", 0.3021, 0.5955, 0.6208], ["F", "2a", 0.2727, 0.2057, 0.6143]], "relaxed_in": "r²SCAN+rVV10", "starting_structure": "a calculated one from the Materials Project"}, "values": {"r²SCAN_gap_without_the_coupling_eV": 3.4, "r²SCAN_gap_with_the_coupling_eV": 3.4, "valence_top_at": "near k = (0.17, 0, 0.08)", "conduction_bottom_at": "zone-boundary point k = (0, 0, 0.5)", "valence_spin_splitting_meV": 1, "conduction_spin_splitting_meV": 0, "conduction_spin_splitting_coefficient_α_eV_Å": "under 0.05"}, "ground_state": {"method": "r²SCAN+rVV10", "program": "dft", "energy_above_hull_meV_per_atom": 0, "magnetic_order": "none"}, "notes_on_the_results": {"notes": ["Without the coupling, neither edge is a threefold level that lies clear of the other bands, so no split-off energy is given.", "Spins at the valence edge: the band's two branches lie 1.3 meV apart. The edge is a valley away from the k-points at which time reversal makes them meet, so it has no linear coefficient.", "Spins at the conduction edge: the band's two branches lie within 1 meV of each other. Near the zone-boundary point k = (0, 0, 0.5) they have no splitting that is linear in k, or one with a coefficient under 0.05 eV Å. The fit gives about 0.009, which is too small to be resolved here.", "The remaining notes are on the crystal's structure and ground state.", "The crystal's relaxation moved far from the starting structure."]}, "run_times": {"this_property": ["r²SCAN single point (24 atoms, 36 k-points): 17 s on 4 vCPUs (AMD EPYC).", "r²SCAN single point (24 atoms, 120 k-points): 16 s on 16 vCPUs (AMD EPYC).", "r²SCAN single point with band energies, 2 runs (24 atoms, 36 k-points): 16 s (bands at 57 k-points) and 20 s (bands at 95 k-points) on 16 vCPUs (AMD EPYC).", "r²SCAN single point with band energies (24 atoms, 36 k-points, bands at 15 k-points): 20 s on 4 vCPUs (AMD EPYC).", "r²SCAN+SOC single point with band energies (24 atoms, 36 k-points, with a search for the band edges over many further k-points): 75 s on 16 vCPUs (AMD EPYC).", "Together these used 36 vCPU-minutes."]}}